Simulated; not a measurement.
{"material": "Im-3m W(110) on Fd-3m NdMg₂(110)", "family": "joints between two conductors", "design": {"substrate": "NdMg2", "film": "W", "fit": 1}, "method": "One abrupt interface between two stoichiometric slabs in vacuum, at 0 K, with the film strained to the substrate. Indices are on the axes of each space group's standard setting. Each crystal was relaxed beforehand in r²SCAN+rVV10 in VASP. The learned potential PET-MAD ranked its faces and endings, and with D3 chose the arrangement, and but for magnetic metals and some other magnets set the film's thinning and inner displacements and each slab's far face, which DFT holds as they are. r²SCAN+rVV10 in our DFT code (PAW, 480 eV, dipole correction) relaxed up to 6 Å on each side of the interface, and the same atoms of each slab alone, for up to three pairs of endings. The values are those of the pair with the highest work of separation less the cost of its two cuts, which is the potential's less what the bare slabs gain in DFT.", "check_against_measurements": {"summary": "The works were compared with published values for 30 pairs. The 6 pairs of solid elements, whose values rest on estimated surface energies, were 0.27 J/m² off (root mean square), but the 24 of a metal on a carbide, nitride or boride, mostly measured as liquid drops and then raised by 28% (the median by which the solid metals' calculated surface energies exceed their liquids' measured surface tensions), were 1.3 J/m² too high on average, and their differences hardly beat predicting none (1.15 against 1.26 J/m²). The work functions of 41 faces, nearly all of elements, were 0.31 eV off, and 0.11 eV too low on average. Works between other compounds, and the distance, are unchecked. About a fifth of the library was added after this comparison: most of its magnets, ordered alloys and semimetals, every crystal of over 24 atoms, and those with Pr, Nd or a noble gas.", "properties": {"work of separation": {"bar": "missed, with an error in a change of 1.18 J/m², against a bar of 0.45 and 1.44 for predicting no change", "least_change_taken_as_resolved": "1.45 J/m²"}, "contact potential": {"bar": "missed, with an error in a change of 0.41 eV, against a bar of 0.30 and 0.82 for predicting no change", "least_change_taken_as_resolved": "0.45 eV"}}}, "warnings": ["The 4f electrons of Nd are held in the core, as for a trivalent atom, by pslibrary's PAW files with an added f projector that was set by agreement with VASP.", "Nothing tests how far the two crystals would react in time, or whether this interface could be grown. Other faces, endings or oxygen contents can give very different values."], "substrate": {"formula": "NdMg2", "space_group": "Fd-3m", "lattice_lengths_A": [8.653, 8.653, 8.653], "face": "(110)", "cells_in_the_ending": 1, "outer_planes_before_relaxing": "Mg₂, Nd₂Mg₂ at 1.5 Å", "on_the_relaxed_bare_face": "each element's outermost atom lies at a depth of 0.0 Å for Mg and 1.7 Å for Nd", "bare_work_function_eV": 3.64}, "film": {"formula": "W", "space_group": "Im-3m", "lattice_lengths_A": [3.159, 3.159, 3.159], "face": "(110)", "cells_in_the_ending": 1, "outer_planes_before_relaxing": "W, W at 2.2 Å", "note": "The lattice lengths are the unstrained crystal's, and the bare levels the strained film's.", "bare_work_function_eV": 5.15}, "fit": "8 cells of W(110) on 1 of NdMg₂(110), with [001] along [1-10], in 52.9 Å² and 72 atoms; the film is strained by −3.1% and −3.1% in the plane and +2.6% along its normal", "values": {"work_of_separation_J_per_m2": 2.98, "shortest_distance_across_A": 2.71, "contact_potential_eV": 1.51}, "standard_errors": {"work_of_separation_J_per_m2": 0.02, "contact_potential_eV": 0.19, "shortest_distance_across_A": 0.04}, "definitions": {"work_of_separation_J_per_m2": "The energy to part the interface into two relaxed slabs, with the film still strained.", "shortest_distance_across_A": "The shortest distance between an atom of the substrate and one of the film.", "contact_potential_eV": "The film's work function less the substrate's, on the bare faces that join.", "standard_errors": "Rough allowances for tied endings, a field in a slab, charge in r²SCAN's bands or a semimetal's gap on the k-mesh. They aren't statistical, and leave out the method's own error."}, "search": ["the learned potential PET-MAD, with D3's dispersion, relaxed 30 placings of 3 pairs of endings, and has a work of separation of 3.20 J/m² for this one", "NdMg₂ ends, before relaxing and in one cell of its face, in Mg₂, Nd₂Mg₂ at 1.5 Å", "the potential has no spin, and was given La in place of Nd"], "other_endings": ["in the same DFT with NdMg₂ ending in Nd₂Mg₂, Mg₂ at 1.5 Å, which ranks 0.02 J/m² behind: contact potential +1.90 eV and work of separation 2.97 J/m², with a bare work function of 3.25 eV for NdMg₂ and W–Nd nearest across (its joined cell's furthest atom, of Mg, moved 0.85 Å)", "in the same DFT with NdMg₂ ending in Mg, Nd₂Mg₂ at 1.5 Å (the cut goes through a plane of Mg₂, and leaves it partly filled, with Mg), which ranks 0.05 J/m² behind: contact potential +1.56 eV and work of separation 2.93 J/m², with a bare work function of 3.59 eV for NdMg₂ and W–Mg nearest across (its joined cell's furthest atom, of Mg, moved 0.85 Å)", "another pair of endings ties with the first, in this ranking or in the potential's alone, so its values could have come first"], "bonding": "shortest distance across 2.71 Å (W–Mg, the film's atom first); contacts within 1.17 times their covalent radii and 0.7 Å of both atoms' shortest: W–Mg 22.7 per nm² at 2.71–3.19 Å, W–Nd 5.7 per nm² at 3.14–3.41 Å", "structure": {"cell_A": [[6.119, 0.0, 0.0], [0.0, 8.653, 0.0], [0.0, 0.0, 38.4]], "symbols": "Nd Nd Mg Mg Mg Mg Nd Nd Mg Mg Mg Mg Nd Nd Mg Mg Mg Mg Nd Nd Mg Mg Mg Mg W W W W W W W W W W W W W W W W W W W W W W W W W W W W W W W W W W W W W W W W W W W W W W W W", "substrate_atoms": 24, "positions_from_the_learned_potential_A": [[3.06, 6.54, 7.51], [6.11, 4.27, 7.52], [1.53, 1.08, 7.42], [4.59, 1.08, 7.41], [0.0, 7.5, 8.78], [3.06, 3.3, 8.79], [6.11, 2.22, 10.31], [3.06, 8.6, 10.31], [4.59, 5.41, 10.41], [1.53, 5.41, 10.41], [3.06, 3.24, 11.92], [0.0, 7.57, 11.92], [3.06, 6.46, 13.57], [0.0, 4.36, 13.57], [1.53, 1.08, 13.51], [4.59, 1.08, 13.5], [6.11, 7.46, 14.81], [3.06, 3.36, 14.81], [0.0, 2.34, 16.68], [3.06, 8.45, 16.68], [4.59, 5.4, 16.96], [1.53, 5.4, 16.97], [3.06, 3.0, 17.46], [6.11, 7.79, 17.46], [3.06, 3.22, 30.99], [1.53, 3.22, 28.77], [3.06, 3.22, 26.49], [1.53, 3.22, 24.21], [3.06, 3.22, 21.92], [1.5, 3.22, 19.67], [3.06, 7.54, 30.99], [1.53, 7.55, 28.77], [3.06, 7.55, 26.49], [1.53, 7.54, 24.2], [3.06, 7.54, 21.92], [1.55, 7.55, 19.67], [4.59, 5.38, 30.99], [3.06, 5.38, 28.77], [4.59, 5.38, 26.49], [3.06, 5.38, 24.2], [4.59, 5.38, 21.9], [3.06, 5.37, 19.58], [0.01, 3.22, 30.99], [4.59, 3.22, 28.77], [6.11, 3.22, 26.49], [4.58, 3.22, 24.2], [6.12, 3.22, 21.92], [4.62, 3.22, 19.67], [4.59, 1.05, 30.99], [3.06, 1.06, 28.77], [4.59, 1.06, 26.49], [3.06, 1.06, 24.2], [4.59, 1.06, 21.94], [3.06, 1.07, 19.63], [0.01, 7.54, 30.99], [4.59, 7.55, 28.77], [6.11, 7.55, 26.49], [4.59, 7.54, 24.21], [6.12, 7.54, 21.92], [4.56, 7.55, 19.67], [1.54, 5.38, 30.99], [6.12, 5.38, 28.77], [1.53, 5.38, 26.49], [6.12, 5.38, 24.2], [1.53, 5.38, 21.9], [6.12, 5.4, 19.58], [1.54, 1.05, 30.99], [6.12, 1.06, 28.77], [1.53, 1.06, 26.49], [6.11, 1.06, 24.21], [1.53, 1.06, 21.94], [6.12, 1.05, 19.64]], "relaxed_positions_A": [[3.06, 6.54, 7.51], [6.11, 4.27, 7.52], [1.53, 1.08, 7.42], [4.59, 1.08, 7.41], [0.0, 7.5, 8.78], [3.06, 3.3, 8.79], [6.11, 2.22, 10.31], [3.06, 8.6, 10.31], [4.59, 5.41, 10.41], [1.53, 5.41, 10.41], [3.06, 3.24, 11.92], [0.0, 7.57, 11.92], [3.06, 6.44, 13.46], [0.0, 4.37, 13.47], [1.53, 1.08, 13.52], [4.59, 1.08, 13.52], [6.12, 7.43, 14.81], [3.06, 3.38, 14.81], [-0.0, 2.28, 16.75], [3.06, 8.49, 16.75], [4.59, 5.39, 17.0], [1.53, 5.39, 17.0], [3.06, 2.99, 17.46], [6.12, 7.78, 17.46], [3.07, 3.21, 31.0], [1.53, 3.21, 28.78], [3.06, 3.22, 26.5], [1.53, 3.22, 24.22], [3.06, 3.22, 21.91], [1.5, 3.23, 19.66], [3.07, 7.54, 31.0], [1.53, 7.54, 28.78], [3.06, 7.54, 26.5], [1.53, 7.54, 24.22], [3.06, 7.54, 21.93], [1.56, 7.53, 19.66], [4.6, 5.38, 31.0], [3.06, 5.38, 28.78], [4.59, 5.38, 26.5], [3.06, 5.38, 24.21], [4.59, 5.38, 21.92], [3.06, 5.36, 19.59], [0.01, 3.21, 31.0], [4.59, 3.21, 28.78], [6.12, 3.22, 26.5], [4.59, 3.22, 24.22], [6.12, 3.22, 21.93], [4.62, 3.23, 19.66], [4.6, 1.05, 31.0], [3.06, 1.05, 28.78], [4.59, 1.05, 26.5], [3.06, 1.05, 24.22], [4.59, 1.05, 21.94], [3.06, 1.07, 19.64], [0.01, 7.54, 31.0], [4.59, 7.54, 28.78], [6.12, 7.54, 26.5], [4.59, 7.54, 24.22], [6.12, 7.54, 21.91], [4.56, 7.53, 19.66], [1.54, 5.38, 31.0], [6.12, 5.38, 28.78], [1.53, 5.38, 26.5], [6.12, 5.38, 24.21], [1.53, 5.38, 21.92], [6.12, 5.4, 19.59], [1.54, 1.05, 31.0], [6.12, 1.05, 28.78], [1.53, 1.05, 26.5], [6.12, 1.05, 24.22], [1.53, 1.05, 21.94], [6.12, 1.03, 19.64]], "largest_force_eV_per_A": 0.019}, "run_times": ["structure search with the learned potential PET-MAD and D3 (72 atoms): 105 s on 16 vCPUs (AMD EPYC).", "r²SCAN+rVV10 relaxation of a slab in our DFT code, 7 runs (24 to 72 atoms): 48 to 420 s each on 16 vCPUs (Intel Xeon).", "r²SCAN+rVV10 single point of a slab in our DFT code, 7 runs (24 to 72 atoms): 21 to 194 s each on 16 vCPUs (Intel Xeon)."]}